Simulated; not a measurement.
{"formula": "SrAgIn6", "space_group": "P4/mmm", "property": "Bader charges", "method": {"name": "r²SCAN, with Bader's analysis of the density", "program": "our DFT code", "known_error": "In our tests on over 100 crystals, our DFT code's and VASP's mean charges of an element differed by 0.01 e in the median, and by about 0.3 e at most, in perchlorates, where our DFT code's match a calculation with all the electrons."}, "notes": ["Sites are numbered by element in the order of the structure's list, and are given only where an element's atoms differ by 0.05 e or more.", "A Bader charge is not an oxidation state: in a salt it's usually smaller, and in an alloy it also counts how the atoms share the space.", "Our own script averages the atoms' charges, and gives any maximum of the density on a bond between two like atoms of a non-metal or metalloid to those atoms.", "Electrons between the atoms, as in an electride, count as an atom's unless the density has a maximum there."], "values": {"mean_charges_e": {"Sr": 1.41, "Ag": -0.55, "In": -0.14}, "charges_of_unlike_sites_e": {"In1": -0.47, "In2": 0.02}, "mean_basin_volumes_Å3": {"Sr": 22.9, "Ag": 22.8, "In": 28.6}}, "structure": {"cell": {"a": 4.931, "c": 8.945}, "sites": [["Sr", "1a", 0, 0, 0], ["Ag", "1b", 0, 0, 0.5], ["In", "2h", 0.5, 0.5, 0.1541], ["In", "4i", 0, 0.5, 0.3312]], "relaxed_in": "r²SCAN", "starting_structure": "a calculated one from the Alexandria database"}, "ground_state": {"method": "r²SCAN", "program": "our DFT code", "energy_above_hull_meV_per_atom": 2, "magnetic_order": "none"}, "run_times": {"this_property": ["Our DFT code, r²SCAN single point with Bader charges (8 atoms, 392 k-points): 19 s on 4 vCPUs (AMD EPYC)."]}}